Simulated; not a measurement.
{"formula": "BaSrPdSi3", "space_group": "Fmmm", "property": "optical response and colour of a metal", "method": {"name": "r²SCAN", "program": "dft", "known_error": "In our tests on 21 metals, its reflectance near 633 nm missed the measured one by 4 percentage points in the median, but by 19 to 28 in copper, TiN and AuAl₂, and in an earlier test by 38 in VN."}, "notes": ["The spectrum is that of independent particles, without local fields or spin–orbit coupling. The free electrons' damping isn't calculated, but taken as 0.1 eV. The transitions between bands are smeared by 0.1 eV, and their lifetimes, which would smooth peaks and dips, are left out.", "A reflectance is a flat surface's at normal incidence, and the colour is that of its mirror reflection in daylight. They and ε are means over polarisations. The film is free-standing and has that mean ε, and the sunlight is AM1.5G. The sphere is far smaller than the wavelength, and a value for a range is a mean over photon energy. The dip is the lowest clear local minimum from 390 to 750 nm, and its place is only rough.", "The lowest plasmon is taken as the first energy at which ε₁ rises through zero with an ε₂ under 2, or under 5 if that zero is sharp. The strongest peak of energy loss can lie far higher. Over 8 eV ε₁ often grazes zero, so the plasmon can be many eV wide, and another zero could have counted. Its energy hasn't been tested against measurement."], "values": {"unscreened_plasma_energy_of_free_electrons_eV": 2.93, "least_unscreened_plasma_energy_over_polarisations_eV": 1.6, "polarisation_of_plasmon_and_onset": "along c", "lowest_plasmon_eV": 11.9, "interband_onset_eV": null, "reflectance_percent": {"450 nm": 34, "550 nm": 33, "633 nm": 37, "650 nm": 38}, "permittivity_at_633_nm": {"ε1": 1.6, "ε2": 8.1}, "dip_in_reflectance": {"wavelength_nm": 480, "reflectance_percent": 32}, "interband_ε2": {"0.5 eV": 39, "0.75 eV": 27, "1 eV": 15, "1.25 eV": 13, "1.5 eV": 13, "2 eV": 7.6, "3 eV": 12, "5 eV": 6.0}, "colour_CIELAB": {"L*": 64, "a*": 3, "b*": -1, "C*": 3}, "sunlight_absorbed_by_an_opaque_piece_percent": 57, "daylight_through_a_10_nm_film_percent": 50, "width_of_hyperbolic_range_eV": 0.0, "absorption_of_a_small_sphere_in_water_um2_per_um3": {"400 to 700 nm": 15, "700 to 1350 nm": 8.2}, "mean_interband_ε2_from_800_to_2500_nm": 20}, "structure": {"cell": {"a": 8.428, "b": 9.687, "c": 14.438}, "sites": [["Ba", "8h", 0, 0.2466, 0], ["Sr", "8f", 0.25, 0.25, 0.25], ["Pd", "8i", 0, 0, 0.1681], ["Si", "8i", 0, 0, 0.3334], ["Si", "16n", 0.2469, 0, 0.415]], "relaxed_in": "r²SCAN", "starting_structure": "a calculated one from the Open Quantum Materials Database"}, "ground_state": {"method": "r²SCAN", "program": "dft", "energy_above_hull_meV_per_atom": 6, "magnetic_order": "none"}, "notes_on_the_results": {"notes": ["The free electrons' plasma energy is 2.93 eV (3.3 along a, 1.6 along b and 3.5 along c). The plasmon is given for light polarised along c, where the crystal conducts best. That polarisation's ε₁ first rises through zero at 2.07 eV, but with an ε₂ of 8.8 that is too damped to count as a plasmon. The lowest zero that is sharp, or has little loss, is the plasmon at 11.90 eV.", "Up to 8 eV, the mean ε₂ of the transitions between bands has a local peak of 14 at 3.2 eV. For light polarised along c, the ε₂ of the transitions between bands is already over 1 at 0.3 eV, the lowest energy that is looked at, so no onset is given. A clear window, in which it stays under 1 just above the plasmon, is looked for only where the plasmon lies under 5 eV.", "At 633 nm, by axis, ε is −0.04 + 10i along a, 5.8 + 4.4i along b and −0.97 + 9.6i along c. Depending on the polarisation, it reflects 43% along a, 24% along b and 44% along c, a contrast of 20 points.", "Between 0.5 and 5 eV, a small sphere of it in water absorbs with its most prominent peak at 2.01 eV, where its cross-section for each volume is 16 μm² per μm³ and ε is −0.57 + 9.2i for the polarisation that absorbs most. By 5 eV that cross-section has risen further, to 72. The sphere's plasmon needs ε₁ near −3.5 and a small ε₂.", "From 3.29 eV to 6.10 eV, ε₁ is negative for one polarisation and positive for another, and that is the widest of several such stretches. But to count as hyperbolic it has to be larger in size than ε₂ in both, and no such range is 0.05 eV wide. Within that stretch it comes nearest at 4.44 eV, where ε is −3.6 + 7.2i along a, 3.4 + 7.0i along b and −2.8 + 7.5i along c."]}, "run_times": {"this_property": ["r²SCAN single point with independent-particle optics (12 atoms, 200 k-points, 100-point k-mesh for the optics, 163 bands, k·p interpolation between the k-points): 2.0 min on 4 vCPUs (AMD EPYC)."]}}